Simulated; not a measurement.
{"formula": "C8H12BiCu2I5N4", "space_group": "P-1", "property": "orbital make-up of the electronic states", "method": {"name": "r²SCAN+rVV10, with Löwdin's projections of the states", "program": "our DFT code", "known_error": "In our tests on 61 crystals, our DFT code and VASP agreed within 0.05 eV on a centre and 1 point on a share nine times in ten, but another choice of orbitals often changes a share by 10 to 60% of itself, and typically moves a centre by 0.1 eV, or by 0.3 for an early metal's d and 0.7 for a metal's p."}, "notes": ["Our DFT code projects the states on free atoms' orbitals, made orthogonal by Löwdin's method, and our own script averages over energy, so counts and shares are approximate.", "A shell's centre is the mean energy of the middle 80% of its filled states, over all its element's atoms, and its marks are the means around their 10% and 90% points. Its count includes its share of the bonds, so a formally empty shell has one too.", "What a shell has below the lowest energy that is counted, as in the 2s bands of N, O and F, is left out, so its count can be short.", "Energies are from the valence-band top, and states are counted down to −12 eV, or −17 for Bi 6s. A shell may have gaps between its marks, so its centre is a mean and needn't be a level. Weight in a distant band can pull a mark far out, and the centre too.", "The shares of the highest filled and the lowest empty state are means over any states that are degenerate with them. Those within 0.3 eV can differ, since a flatter band nearby can outweigh that state.", "The rest of the states lies in shells that aren't named, such as most elements' outer s, or in no orbital, as between the atoms. Most metals' empty p shells aren't projected on, so their neighbours' counts and shares take in part of that weight.", "These states are calculated without spin–orbit coupling, which would split Bi 6p and I 5p.", "The remaining notes are on the crystal's structure and ground state.", "r²SCAN binds monovalent Cu in halides too weakly against divalent Cu and the metal, by 0.3 to 0.5 eV for each Cu atom in our tests against measurement. So it makes the real CuCl, CuBr and CuI unstable, and halides with less Cu too stable.", "r²SCAN+rVV10 puts Cu's and Ag's filled d levels too high, so such a compound's gap is typically 0.6 to 1.1 eV too narrow, and can close.", "With spin–orbit coupling a gap in r²SCAN+rVV10 is usually too narrow, so it needn't be nearer the real one than the gap without."], "caution": "The crystal's structure or ground state is in some doubt; see the notes after the results.", "values": {"filled_shells": {"Bi 6s": {"electrons_per_atom": 2.0, "centre_eV": -10.8, "lower_mark_eV": -13.4, "upper_mark_eV": -5.0}, "Bi 6p": {"electrons_per_atom": 2.0, "centre_eV": -3.68, "lower_mark_eV": -4.2, "upper_mark_eV": -2.5}, "Cu 3d": {"electrons_per_atom": 9.7, "centre_eV": -0.81, "lower_mark_eV": -3.0, "upper_mark_eV": -0.1}, "C 2p": {"electrons_per_atom": 2.7, "centre_eV": -6.45, "lower_mark_eV": -8.4, "upper_mark_eV": -3.8}, "N 2p": {"electrons_per_atom": 3.7, "centre_eV": -5.28, "lower_mark_eV": -7.8, "upper_mark_eV": -3.8}, "H 1s": {"electrons_per_atom": 0.6, "centre_eV": -6.66, "lower_mark_eV": -8.6, "upper_mark_eV": -4.2}, "I 5p": {"electrons_per_atom": 5.4, "centre_eV": -2.18, "lower_mark_eV": -3.8, "upper_mark_eV": -0.8}}, "shares_within_0.3_eV_of_the_valence_band_top_percent": {"Cu 3d": 65, "I 5p": 32, "Bi 6p": 1, "the rest": 2}, "shares_within_0.3_eV_of_the_conduction_band_bottom_percent": {"Bi 6p": 57, "I 5p": 31, "Cu 3d": 1, "H 1s": 1, "the rest": 9}, "shares_of_the_highest_filled_state_percent": {"Cu 3d": 58, "I 5p": 38, "Bi 6p": 1, "the rest": 2}, "shares_of_the_lowest_empty_state_percent": {"Bi 6p": 59, "I 5p": 30, "H 1s": 1, "the rest": 9}}, "structure": {"cell": {"a": 8.187, "b": 10.737, "c": 12.988, "alpha": 111.68, "beta": 90.55, "gamma": 90.99}, "sites": [["Bi", "2i", 0.1463, 0.3991, 0.3351], ["Cu", "2i", 0.2947, 0.6795, 0.6008], ["Cu", "2i", 0.4907, 0.1751, 0.8086], ["C", "2i", 0.0313, 0.2387, 0.7877], ["C", "2i", 0.1363, 0.7946, 0.1992], ["C", "2i", 0.2266, 0.979, 0.0147], ["C", "2i", 0.2337, 0.0317, 0.4763], ["C", "2i", 0.3181, 0.0449, 0.9547], ["C", "2i", 0.3269, 0.0649, 0.5778], ["C", "2i", 0.3781, 0.6171, 0.9116], ["C", "2i", 0.4057, 0.4763, 0.8821], ["N", "2i", 0.2722, 0.8189, 0.1905], ["N", "2i", 0.3914, 0.0962, 0.9053], ["N", "2i", 0.3985, 0.0941, 0.6605], ["N", "2i", 0.429, 0.3637, 0.859], ["H", "2i", 0.0525, 0.2223, 0.7008], ["H", "2i", 0.0553, 0.3446, 0.8368], ["H", "2i", 0.1145, 0.1775, 0.8141], ["H", "2i", 0.1517, 0.1133, 0.4821], ["H", "2i", 0.1426, 0.0495, 0.0707], ["H", "2i", 0.1577, 0.8935, 0.9562], ["H", "2i", 0.1635, 0.939, 0.461], ["H", "2i", 0.3146, 0.6335, 0.8435], ["H", "2i", 0.3151, 0.0175, 0.4069], ["H", "2i", 0.3097, 0.9445, 0.0642], ["H", "2i", 0.3043, 0.6536, 0.9859], ["H", "2i", 0.4956, 0.6713, 0.9278], ["I", "2i", 0.073, 0.8543, 0.7009], ["I", "2i", 0.105, 0.3775, 0.1021], ["I", "2i", 0.1908, 0.443, 0.5983], ["I", "2i", 0.3345, 0.6616, 0.3986], ["I", "2i", 0.4394, 0.2224, 0.2848]], "relaxed_in": "r²SCAN+rVV10", "starting_structure": "a measured one from the Crystallography Open Database"}, "ground_state": {"method": "r²SCAN+rVV10", "program": "our DFT code", "energy_above_hull_meV_per_atom": 209, "magnetic_order": "none"}, "notes_on_the_results": {"notes": ["The remaining notes are on the crystal's structure and ground state.", "Its volume ends 7% smaller than in the measured structure from which it began. The calculation leaves out thermal and zero-point expansion.", "The ground state's band edges weren't searched for again with spin–orbit coupling, so its gap with that may be too wide."]}, "run_times": {"this_property": ["Our DFT code, r²SCAN+rVV10 single point with density of states (64 atoms, 3×3×3 k-mesh, 210-point k-mesh for the density of states): 6.8 min on 16 vCPUs (AMD EPYC)."]}}